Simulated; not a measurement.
{"material": "amorphous Al₁O₀.₃₃N₀.₇₈ on monolayer WSe₂", "family": "amorphous insulators on monolayer channels", "design": {"channel": "WSe2", "host": "Al", "guest": "Al", "share": 0.3, "nitrogen": 0.7}, "what": "one periodic stack of amorphous Al₁O₀.₃₃N₀.₇₈ and monolayer WSe₂, with two interfaces", "formula": "Al78W12H8N62O28Se24", "method": "A stack is periodic, with one perfect trigonal prismatic sheet of 12 formula units between the two faces of a film of the insulator. The film was melted and quenched alone by the learned potential PET-MAD, with every mass set to 25 u, and four hydrogens on each face, which extra anions balance (two H₂O in an oxide). Restraints kept it within 21 Å, the anions apart, and each hydrogen on an anion near its face. That potential, with D3's dispersion, laid the sheet on the film and set the stack's height. Then r²SCAN+rVV10 relaxed its atoms for up to about eight steps at Γ, and r²SCAN at one other k-point lined up the sheet and the film's middle by the potentials at their atoms. The insulator's edges are medians over 6 cells of the glass alone, which PET-MAD quenched and r²SCAN relaxed. They are from PBE0 with 1/ε∞ of exact exchange, in one snapshot of PET-MAD's zero-point and 300 K vibrations. The sheet is cut from the 2H crystal, as r²SCAN+rVV10 relaxes that. Its edges are the free sheet's in HSE06, each moved as spin–orbit coupling moves r²SCAN's. The code is our DFT code, but for the crystal, the spin–orbit shifts and the glass's ε∞, which are VASP's.", "check_against_measurements": {"summary": "This method failed its check, against 20 barriers for holes by photoemission on MoS₂ and WS₂ of one or more layers. A change of insulator was 1.31 eV off (root mean square), where 0.5 was allowed and predicting no change gives 1.28. The values were 1.0 eV off, and the worst, one each of TiO₂ and ZnO, 2.5 eV. Three changes of channel on silica were 0.95 eV off, against 0.57. Six conduction edges by internal photoemission were from 0.4 eV too low to 1.4 eV too high. These figures are from before hydrogen was tethered to the anions in the melt. The channel's gap, which the barrier for electrons subtracts, is unchecked, as are the density, the permittivity and the bonds.", "properties": {}}, "caveats": ["The barriers rest on the dipoles of the film's faces, which the potential and the assumed amount of hydrogen set, and the standard errors leave that out. The potential feels no long-range field, and nothing keeps a film unpolarised. So a stack's barriers are for the film's middle, between faces whose own can differ by 2 eV. An insulator that is grown on a sheet may meet it quite differently, and its screening of the sheet's gap isn't included.", "A stack has a gap if r²SCAN gives it over 0.3 eV at its one k-point. The others are averaged in, and the mean is unsound if they are the majority.", "By our own rule, a cell is partly crystallised if its cations' strongest Bragg peak is over half a perfect crystal's. Glassy ones have 0.15 to 0.4 of it, and some lie between.", "The hybrid's gaps of these glasses can miss those of real films by about 2 eV either way. Silica's is 9.9 eV against a measured 8.9 (Afanas'ev and Stesmans, 2000).", "The quick quench leaves defects in some films, such as molecules of water, or silicon with under four anions."], "this_stack": {"electron_barrier_ev": 1.512, "hole_barrier_ev": 1.087, "r2scan_gap_at_one_k_point_ev": 1.442}, "mean_of_all_stacks": {"electron_barrier_ev": 0.983, "hole_barrier_ev": 1.617, "percent_with_a_gap": 100.0}, "partly_crystallised": false, "strongest_bragg_peak_of_the_cations": 0.183, "closest_pair_across_without_hydrogen": {"atoms": "Se–Al", "angstrom": 2.79}, "hydrogens_on_no_anion": 0, "oxygens_with_two_or_more_hydrogens": 0, "quench_ps": 14.1, "structure_from_learned_potential": {"lattice_angstrom": [[11.424, 0.0, 0.0], [-5.712, 9.894, 0.0], [0.0, 0.0, 26.247]], "sites_fractional": [["W", 0.175, 0.666, 0.0621], ["Se", 0.8426, 0.3341, 0.9997], ["Se", 0.8417, 0.3334, 0.1267], ["W", 0.3409, 0.9983, 0.0625], ["Se", 0.0081, 0.6653, 0.9987], ["Se", 0.0097, 0.6678, 0.1256], ["W", 0.1753, 0.1669, 0.0619], ["Se", 0.8432, 0.8336, 0.9982], ["Se", 0.8406, 0.8342, 0.124], ["W", 0.342, 0.4997, 0.0619], ["Se", 0.0101, 0.1694, 0.9989], ["Se", 0.0092, 0.1663, 0.1261], ["W", 0.5061, 0.8304, 0.0614], ["Se", 0.174, 0.4986, 0.9988], ["Se", 0.1768, 0.5006, 0.126], ["W", 0.5094, 0.334, 0.0622], ["Se", 0.1761, 0.9997, 0.9988], ["Se", 0.1733, 0.9991, 0.1249], ["W", 0.6746, 0.6664, 0.0614], ["Se", 0.342, 0.3329, 0.9984], ["Se", 0.3429, 0.3334, 0.1249], ["W", 0.8448, 0.0019, 0.0615], ["Se", 0.5075, 0.665, 0.9978], ["Se", 0.5088, 0.6663, 0.1252], ["W", 0.6755, 0.1679, 0.0631], ["Se", 0.3401, 0.8326, 0.9985], ["Se", 0.3417, 0.832, 0.1257], ["W", 0.8423, 0.5009, 0.063], ["Se", 0.5082, 0.1655, 1.0], ["Se", 0.5073, 0.1664, 0.126], ["W", 0.0086, 0.8329, 0.0616], ["Se", 0.6764, 0.4996, 0.9988], ["Se", 0.6755, 0.5021, 0.1255], ["W", 0.0092, 0.3336, 0.0631], ["Se", 0.6766, 0.002, 0.0003], ["Se", 0.6738, 0.9963, 0.1236], ["Al", 0.0209, 0.9068, 0.2709], ["Al", 0.1623, 0.4092, 0.2765], ["N", 0.3507, 0.2581, 0.3052], ["N", 0.3932, 0.9354, 0.6599], ["N", 0.5559, 0.8712, 0.8947], ["Al", 0.1123, 0.7395, 0.5263], ["N", 0.968, 0.5118, 0.8515], ["N", 0.3829, 0.3438, 0.852], ["Al", 0.458, 0.1281, 0.6554], ["N", 0.8393, 0.9419, 0.8701], ["Al", 0.3302, 0.606, 0.7796], ["Al", 0.393, 0.5815, 0.6027], ["Al", 0.9004, 0.6381, 0.4533], ["N", 0.8894, 0.1286, 0.5531], ["O", 0.6919, 0.4962, 0.5638], ["Al", 0.1937, 0.558, 0.518], ["N", 0.453, 0.7921, 0.7913], ["N", 0.9535, 0.7995, 0.8228], ["Al", 0.2187, 0.0468, 0.5677], ["N", 0.8763, 0.9876, 0.6608], ["N", 0.5783, 0.396, 0.3808], ["O", 0.1013, 0.3518, 0.3424], ["Al", 0.1494, 0.3506, 0.6661], ["N", 0.4807, 0.2218, 0.4712], ["Al", 0.5652, 0.5389, 0.5424], ["O", 0.3548, 0.5997, 0.4792], ["Al", 0.8603, 0.0846, 0.4052], ["Al", 0.6443, 0.0551, 0.3039], ["Al", 0.0638, 0.5491, 0.7165], ["N", 0.5302, 0.6451, 0.3786], ["Al", 0.9002, 0.128, 0.269], ["Al", 0.7286, 0.0045, 0.8933], ["N", 0.0388, 0.9703, 0.5873], ["O", 0.6121, 0.6612, 0.8353], ["N", 0.4658, 0.9606, 0.4355], ["O", 0.5568, 0.8534, 0.4957], ["O", 0.3896, 0.4326, 0.5639], ["Al", 0.6502, 0.5809, 0.3724], ["Al", 0.1446, 0.9115, 0.3831], ["Al", 0.8554, 0.3568, 0.4295], ["N", 0.0152, 0.5554, 0.5531], ["Al", 0.3751, 0.3239, 0.6379], ["Al", 0.8331, 0.0363, 0.7205], ["Al", 0.7033, 0.1751, 0.7463], ["Al", 0.9917, 0.9305, 0.8756], ["O", 0.1275, 0.3724, 0.5176], ["N", 0.2061, 0.7025, 0.4802], ["N", 0.3081, 0.7062, 0.3844], ["Al", 0.4854, 0.5653, 0.6955], ["Al", 0.095, 0.5572, 0.614], ["N", 0.769, 0.5949, 0.3237], ["N", 0.1176, 0.1019, 0.8862], ["N", 0.2751, 0.6415, 0.5853], ["N", 0.2331, 0.8936, 0.5598], ["O", 0.4383, 0.5368, 0.7614], ["Al", 0.8269, 0.33, 0.86], ["O", 0.1422, 0.2501, 0.7231], ["N", 0.8449, 0.738, 0.6332], ["N", 0.839, 0.1842, 0.8886], ["Al", 0.7214, 0.7614, 0.4593], ["N", 0.5348, 0.8762, 0.3282], ["O", 0.9585, 0.743, 0.5091], ["Al", 0.7346, 0.1205, 0.5727], ["N", 0.3034, 0.3567, 0.4185], ["Al", 0.3752, 0.0995, 0.303], ["O", 0.6515, 0.9987, 0.7153], ["N", 0.8358, 0.377, 0.3622], ["N", 0.6445, 0.9446, 0.604], ["Al", 0.4058, 0.4418, 0.2628], ["Al", 0.6081, 0.3944, 0.4524], ["Al", 0.9863, 0.9143, 0.6542], ["N", 0.8258, 0.1155, 0.3353], ["Al", 0.8201, 0.3469, 0.6521], ["O", 0.7781, 0.2969, 0.586], ["N", 0.1541, 0.2405, 0.6159], ["Al", 0.9161, 0.721, 0.3569], ["N", 0.896, 0.7529, 0.236], ["O", 0.7382, 0.2834, 0.8008], ["N", 0.948, 0.6088, 0.7401], ["Al", 0.6327, 0.8338, 0.371], ["N", 0.035, 0.7097, 0.4031], ["Al", 0.7475, 0.5873, 0.2542], ["Al", 0.9843, 0.1567, 0.8726], ["O", 0.7621, 0.8823, 0.7646], ["Al", 0.3994, 0.3309, 0.3674], ["Al", 0.5063, 0.4752, 0.8103], ["N", 0.661, 0.32, 0.8852], ["Al", 0.8286, 0.4511, 0.5451], ["Al", 0.593, 0.8382, 0.7486], ["N", 0.2306, 0.848, 0.7714], ["O", 0.5684, 0.3736, 0.7813], ["Al", 0.5421, 0.9092, 0.6612], ["O", 0.0541, 0.4479, 0.4281], ["N", 0.3319, 0.471, 0.6591], ["N", 0.3233, 0.9932, 0.3608], ["N", 0.8031, 0.1813, 0.4525], ["N", 0.7375, 0.4005, 0.2535], ["Al", 0.0543, 0.302, 0.7673], ["N", 0.1292, 0.7035, 0.6602], ["Al", 0.1349, 0.3493, 0.4076], ["Al", 0.9275, 0.3095, 0.3314], ["N", 0.0166, 0.8931, 0.3387], ["N", 0.7387, 0.1087, 0.2393], ["Al", 0.7082, 0.8184, 0.6407], ["Al", 0.2162, 0.3067, 0.5528], ["Al", 0.4327, 0.5345, 0.4403], ["Al", 0.2761, 0.1554, 0.8486], ["N", 0.3342, 0.5444, 0.2868], ["N", 0.7474, 0.9072, 0.421], ["O", 0.0165, 0.0704, 0.2597], ["Al", 0.6293, 0.8323, 0.5505], ["Al", 0.106, 0.9032, 0.7756], ["N", 0.8809, 0.197, 0.747], ["O", 0.7767, 0.8222, 0.523], ["N", 0.0911, 0.3178, 0.8381], ["Al", 0.566, 0.2295, 0.8208], ["N", 0.2213, 0.0184, 0.254], ["Al", 0.2638, 0.3957, 0.8615], ["Al", 0.7815, 0.8067, 0.8208], ["N", 0.7966, 0.4534, 0.4717], ["N", 0.3092, 0.573, 0.8534], ["O", 0.8399, 0.51, 0.6439], ["N", 0.5796, 0.6753, 0.5869], ["Al", 0.2299, 0.8604, 0.7017], ["N", 0.5854, 0.5551, 0.4734], ["O", 0.2124, 0.1703, 0.5194], ["N", 0.3937, 0.079, 0.8512], ["N", 0.4049, 0.1773, 0.593], ["N", 0.5591, 0.7533, 0.6863], ["Al", 0.396, 0.9404, 0.8006], ["Al", 0.1144, 0.4974, 0.836], ["Al", 0.201, 0.1707, 0.2608], ["Al", 0.485, 0.7252, 0.8539], ["Al", 0.1921, 0.1737, 0.4529], ["O", 0.2085, 0.0333, 0.4353], ["Al", 0.4064, 0.8914, 0.3698], ["N", 0.3791, 0.2129, 0.6938], ["O", 0.5995, 0.0981, 0.5308], ["N", 0.6504, 0.2459, 0.6869], ["Al", 0.4008, 0.6675, 0.3357], ["N", 0.9764, 0.3273, 0.2604], ["Al", 0.3885, 0.0702, 0.4297], ["N", 0.1091, 0.9399, 0.7036], ["Al", 0.1425, 0.6343, 0.4158], ["Al", 0.9569, 0.6313, 0.8081], ["Al", 0.9478, 0.667, 0.6756], ["Al", 0.9587, 0.2149, 0.4945], ["O", 0.5447, 0.134, 0.3001], ["Al", 0.9808, 0.096, 0.6018], ["Al", 0.3865, 0.7745, 0.4616], ["Al", 0.212, 0.1366, 0.7232], ["O", 0.5307, 0.0888, 0.7741], ["O", 0.798, 0.6902, 0.4169], ["O", 0.1929, 0.0837, 0.788], ["Al", 0.716, 0.4068, 0.33], ["Al", 0.4891, 0.1642, 0.5348], ["Al", 0.284, 0.8129, 0.6074], ["Al", 0.5611, 0.3396, 0.7139], ["Al", 0.9072, 0.8156, 0.5585], ["O", 0.5717, 0.5179, 0.2433], ["O", 0.2311, 0.3255, 0.2354], ["N", 0.5712, 0.4744, 0.671], ["N", 0.0186, 0.4156, 0.6621], ["Al", 0.8193, 0.3022, 0.232], ["N", 0.0345, 0.1767, 0.4364], ["N", 0.1512, 0.5028, 0.763], ["Al", 0.7139, 0.5529, 0.6286], ["Al", 0.6263, 0.0333, 0.4706], ["H", 0.2403, 0.9909, 0.2194], ["H", 0.9173, 0.7635, 0.1982], ["H", 0.6412, 0.3454, 0.2395], ["H", 0.6836, 0.0498, 0.2096], ["H", 0.4873, 0.8828, 0.9152], ["H", 0.665, 0.4095, 0.8918], ["H", 0.4127, 0.0708, 0.8887], ["H", 0.6181, 0.2651, 0.9172]]}, "structure_after_r2scan": {"lattice_angstrom": [[11.424, 0.0, 0.0], [-5.712, 9.894, 0.0], [0.0, 0.0, 26.247]], "sites_fractional": [["W", 0.1806, 0.6596, 0.0618], ["Se", 0.8488, 0.3281, 0.9992], ["Se", 0.8475, 0.3274, 0.1271], ["W", 0.3479, 0.9922, 0.0622], ["Se", 0.014, 0.6588, 0.9977], ["Se", 0.0162, 0.6613, 0.1258], ["W", 0.1819, 0.161, 0.0615], ["Se", 0.8493, 0.8269, 0.997], ["Se", 0.8469, 0.8284, 0.1237], ["W", 0.3489, 0.4931, 0.0616], ["Se", 0.0175, 0.1641, 0.9978], ["Se", 0.0155, 0.1595, 0.1259], ["W", 0.5128, 0.8237, 0.0607], ["Se", 0.1802, 0.4918, 0.9983], ["Se", 0.183, 0.4942, 0.1257], ["W", 0.5154, 0.3272, 0.0617], ["Se", 0.1823, 0.9935, 0.998], ["Se", 0.1798, 0.9925, 0.1245], ["W", 0.6801, 0.6609, 0.0609], ["Se", 0.3486, 0.3264, 0.9975], ["Se", 0.3497, 0.3268, 0.1251], ["W", 0.8517, 0.9959, 0.0606], ["Se", 0.5131, 0.6586, 0.9967], ["Se", 0.5146, 0.6599, 0.1254], ["W", 0.682, 0.1617, 0.0626], ["Se", 0.3459, 0.8258, 0.998], ["Se", 0.3483, 0.8253, 0.1255], ["W", 0.8488, 0.495, 0.0626], ["Se", 0.5143, 0.1585, 0.9991], ["Se", 0.5138, 0.1602, 0.1261], ["W", 0.0143, 0.8257, 0.0613], ["Se", 0.6827, 0.4944, 0.9983], ["Se", 0.6811, 0.4961, 0.1252], ["W", 0.0145, 0.3264, 0.0629], ["Se", 0.6831, 0.996, 0.9992], ["Se", 0.6811, 0.9899, 0.1232], ["Al", 0.0203, 0.9076, 0.271], ["Al", 0.1616, 0.4095, 0.2767], ["N", 0.3504, 0.2597, 0.3047], ["N", 0.391, 0.9361, 0.6606], ["N", 0.5563, 0.8716, 0.896], ["Al", 0.1113, 0.7418, 0.5262], ["N", 0.9668, 0.5133, 0.8516], ["N", 0.3826, 0.3469, 0.8527], ["Al", 0.4559, 0.129, 0.6557], ["N", 0.8398, 0.9455, 0.8698], ["Al", 0.3286, 0.6088, 0.7799], ["Al", 0.3909, 0.5828, 0.6031], ["Al", 0.8998, 0.6393, 0.4533], ["N", 0.8873, 0.1285, 0.5531], ["O", 0.6886, 0.4961, 0.5639], ["Al", 0.1914, 0.5597, 0.5179], ["N", 0.4519, 0.7953, 0.792], ["N", 0.9531, 0.802, 0.8227], ["Al", 0.217, 0.0476, 0.5676], ["N", 0.8747, 0.9893, 0.661], ["N", 0.5771, 0.3971, 0.3806], ["O", 0.1004, 0.3524, 0.3424], ["Al", 0.1484, 0.3522, 0.666], ["N", 0.4801, 0.2224, 0.4712], ["Al", 0.563, 0.5402, 0.5426], ["O", 0.353, 0.601, 0.479], ["Al", 0.8586, 0.085, 0.4051], ["Al", 0.6431, 0.0555, 0.3036], ["Al", 0.0615, 0.5504, 0.7166], ["N", 0.5277, 0.6455, 0.3786], ["Al", 0.8996, 0.1296, 0.269], ["Al", 0.728, 0.0067, 0.8929], ["N", 0.0374, 0.9712, 0.5876], ["O", 0.6117, 0.6628, 0.8356], ["N", 0.4641, 0.961, 0.4355], ["O", 0.5563, 0.8545, 0.4956], ["O", 0.3878, 0.4336, 0.5642], ["Al", 0.6482, 0.5822, 0.3723], ["Al", 0.1427, 0.912, 0.3831], ["Al", 0.8535, 0.3575, 0.4296], ["N", 0.0145, 0.558, 0.5531], ["Al", 0.3713, 0.324, 0.6375], ["Al", 0.8317, 0.0377, 0.721], ["Al", 0.701, 0.1758, 0.7463], ["Al", 0.9928, 0.9348, 0.8743], ["O", 0.1258, 0.3742, 0.5176], ["N", 0.2043, 0.7044, 0.4799], ["N", 0.306, 0.707, 0.3839], ["Al", 0.4839, 0.5665, 0.696], ["Al", 0.0929, 0.5582, 0.614], ["N", 0.7669, 0.5969, 0.3235], ["N", 0.1182, 0.1046, 0.8879], ["N", 0.2732, 0.6432, 0.5857], ["N", 0.2325, 0.895, 0.5601], ["O", 0.4362, 0.5382, 0.762], ["Al", 0.8256, 0.3311, 0.8604], ["O", 0.1415, 0.2525, 0.7234], ["N", 0.8438, 0.7398, 0.6333], ["N", 0.8388, 0.1867, 0.8904], ["Al", 0.7202, 0.7614, 0.4593], ["N", 0.5335, 0.8766, 0.328], ["O", 0.9571, 0.7443, 0.5092], ["Al", 0.7332, 0.1214, 0.5732], ["N", 0.3017, 0.3566, 0.4184], ["Al", 0.3739, 0.0996, 0.3028], ["O", 0.6502, 1.0, 0.7156], ["N", 0.8343, 0.3778, 0.3621], ["N", 0.6435, 0.945, 0.6044], ["Al", 0.4045, 0.4418, 0.2624], ["Al", 0.6069, 0.3961, 0.4525], ["Al", 0.9851, 0.9162, 0.6546], ["N", 0.8247, 0.1172, 0.3352], ["Al", 0.8185, 0.3486, 0.6521], ["O", 0.777, 0.2983, 0.5859], ["N", 0.1542, 0.2419, 0.6159], ["Al", 0.9139, 0.7227, 0.3571], ["N", 0.8986, 0.752, 0.2358], ["O", 0.7366, 0.2824, 0.8017], ["N", 0.943, 0.6071, 0.7401], ["Al", 0.631, 0.8344, 0.3711], ["N", 0.0337, 0.7117, 0.4027], ["Al", 0.7468, 0.5874, 0.254], ["Al", 0.9832, 0.1583, 0.8728], ["O", 0.7609, 0.8833, 0.7648], ["Al", 0.3975, 0.33, 0.3674], ["Al", 0.506, 0.4774, 0.8107], ["N", 0.6602, 0.3235, 0.8853], ["Al", 0.8275, 0.4529, 0.5453], ["Al", 0.5915, 0.8397, 0.7489], ["N", 0.2278, 0.8478, 0.7718], ["O", 0.5675, 0.3753, 0.7817], ["Al", 0.5406, 0.9107, 0.6615], ["O", 0.0518, 0.4484, 0.4279], ["N", 0.331, 0.4726, 0.6594], ["N", 0.322, 0.995, 0.3611], ["N", 0.8006, 0.181, 0.4523], ["N", 0.7371, 0.4026, 0.2533], ["Al", 0.0523, 0.3034, 0.7673], ["N", 0.1263, 0.7039, 0.6608], ["Al", 0.1334, 0.3504, 0.4077], ["Al", 0.9267, 0.3108, 0.3315], ["N", 0.0145, 0.8949, 0.3389], ["N", 0.7386, 0.1105, 0.2389], ["Al", 0.7071, 0.8204, 0.6408], ["Al", 0.2146, 0.3087, 0.5525], ["Al", 0.4307, 0.5358, 0.4402], ["Al", 0.2766, 0.1586, 0.8498], ["N", 0.334, 0.5449, 0.2864], ["N", 0.7486, 0.907, 0.4202], ["O", 0.0154, 0.0711, 0.2595], ["Al", 0.6279, 0.8331, 0.5506], ["Al", 0.1055, 0.9061, 0.7758], ["N", 0.8786, 0.1979, 0.7477], ["O", 0.7743, 0.8217, 0.5232], ["N", 0.0896, 0.3184, 0.838], ["Al", 0.5649, 0.2308, 0.8208], ["N", 0.2202, 0.0194, 0.2541], ["Al", 0.2627, 0.3979, 0.861], ["Al", 0.7806, 0.8082, 0.8211], ["N", 0.795, 0.4544, 0.4718], ["N", 0.3074, 0.575, 0.8535], ["O", 0.8376, 0.511, 0.6434], ["N", 0.5773, 0.6762, 0.5873], ["Al", 0.2273, 0.8615, 0.7021], ["N", 0.5835, 0.556, 0.4735], ["O", 0.2105, 0.1717, 0.5196], ["N", 0.3939, 0.0811, 0.8516], ["N", 0.4025, 0.1791, 0.5933], ["N", 0.5572, 0.7544, 0.6867], ["Al", 0.3943, 0.9416, 0.8003], ["Al", 0.1132, 0.4991, 0.8361], ["Al", 0.1999, 0.1714, 0.2607], ["Al", 0.4835, 0.7267, 0.8542], ["Al", 0.1896, 0.1742, 0.453], ["O", 0.2067, 0.0339, 0.4355], ["Al", 0.4047, 0.892, 0.3697], ["N", 0.3786, 0.2152, 0.6941], ["O", 0.5972, 0.0988, 0.5316], ["N", 0.649, 0.2475, 0.687], ["Al", 0.3991, 0.6685, 0.3354], ["N", 0.9761, 0.3283, 0.2604], ["Al", 0.3863, 0.0702, 0.43], ["N", 0.1094, 0.944, 0.704], ["Al", 0.141, 0.6358, 0.4156], ["Al", 0.9555, 0.6328, 0.8079], ["Al", 0.9443, 0.6663, 0.6757], ["Al", 0.9565, 0.2162, 0.4945], ["O", 0.542, 0.1323, 0.2985], ["Al", 0.9803, 0.0977, 0.6018], ["Al", 0.3849, 0.7759, 0.4617], ["Al", 0.2119, 0.1396, 0.724], ["O", 0.5277, 0.0909, 0.7737], ["O", 0.7958, 0.6892, 0.4169], ["O", 0.1925, 0.0865, 0.789], ["Al", 0.7154, 0.4099, 0.3303], ["Al", 0.4887, 0.1674, 0.5354], ["Al", 0.2818, 0.8138, 0.6078], ["Al", 0.5604, 0.3418, 0.7141], ["Al", 0.9055, 0.8166, 0.5588], ["O", 0.5702, 0.5175, 0.2422], ["O", 0.2309, 0.326, 0.2348], ["N", 0.5715, 0.4774, 0.6721], ["N", 0.0171, 0.4165, 0.6623], ["Al", 0.8187, 0.3036, 0.2327], ["N", 0.0325, 0.1778, 0.4365], ["N", 0.1495, 0.5048, 0.7634], ["Al", 0.7115, 0.5544, 0.6286], ["Al", 0.6238, 0.0354, 0.4712], ["H", 0.24, 0.9896, 0.2202], ["H", 0.9263, 0.7602, 0.1987], ["H", 0.6404, 0.3466, 0.2397], ["H", 0.6807, 0.0506, 0.21], ["H", 0.4852, 0.8884, 0.9121], ["H", 0.6668, 0.4148, 0.8907], ["H", 0.4121, 0.0727, 0.8892], ["H", 0.6162, 0.2716, 0.9177]]}, "definitions": "The barrier for holes is the channel's valence edge less the insulator's, and that for electrons is the insulator's conduction edge less the channel's. By our own rule, the glass's valence edge passes over one filled level for every 20 anions, which in oxides usually puts it 0.2 to 0.7 eV under the highest, and with nitrogen can put it further. Its conduction edge passes over up to as many empty levels that are spread over fewer than ten atoms.", "run_times": ["r²SCAN and HSE06 on the channel in our DFT code, 2 runs (3 to 12 atoms): 24 to 45 s each on 16 vCPUs (AMD EPYC, Intel Xeon).", "melt, quench and vibrations of the glass with PET-MAD, 6 runs (135 atoms): 2,981 to 3,969 s each on 4 vCPUs (AMD EPYC).", "r²SCAN relaxation of the glass in our DFT code, 6 runs (135 atoms): 101 to 313 s each on 16 vCPUs (AMD EPYC, Intel Xeon).", "levels of the glass in our DFT code, once with HSE06 and twice with dielectric-dependent PBE0, 6 runs (135 atoms): 125 to 267 s each on 16 vCPUs (AMD EPYC).", "melt and quench of the film with PET-MAD, 16 runs (176 atoms): 951 to 3,625 s each on 4 vCPUs (AMD EPYC, Intel Xeon).", "relaxation of the sheet on the film with PET-MAD and D3, 16 runs (212 atoms): 195 to 1,194 s each on 4 vCPUs (AMD EPYC, Intel Xeon).", "r²SCAN+rVV10 relaxation of the stack in our DFT code, 16 runs (212 atoms): 58 to 149 s each on 16 vCPUs (AMD EPYC, Intel Xeon)."]}